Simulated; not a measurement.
{"formula": "Zr3Ni4Bi2Sb2", "space_group": "I-42m", "property": "piezoelectric response", "method": {"name": "r²SCAN, from the Berry phases and stresses of strained cells, the Born charges and the vibrations at Γ, at 0 K", "program": "dft", "known_error": "In our tests of r²SCAN on three crystals like wurtzite, d₃₃ was 2 to 20% from the measured one, and a soft crystal's coefficients, or those whose electrons' and atoms' parts largely cancel, can be much further off."}, "notes": ["The coefficients are the independent ones of one domain, in Voigt's notation, with x along a and y in the plane of a and b. e is for a held strain, and d for a free crystal. Both change sign in the inverted crystal.", "The values leave out spin–orbit coupling."], "caution": "The crystal's structure or ground state is in some doubt; see the notes after the results.", "structure": {"cell": {"a": 6.155, "c": 12.026}, "sites": [["Zr", "2a", 0, 0, 0], ["Zr", "4d", 0, 0.5, 0.25], ["Ni", "8i", 0.2365, 0.2365, 0.1256], ["Bi", "4e", 0, 0, 0.2686], ["Sb", "4c", 0, 0.5, 0]], "relaxed_in": "r²SCAN", "starting_structure": "a calculated one from the Open Quantum Materials Database"}, "values": {"largest_longitudinal_e_C_per_m2": 0.11, "largest_longitudinal_d_pC_per_N": 0.9, "largest_shear_d_pC_per_N": 1.8, "size_of_hydrostatic_d_pC_per_N": 0.0, "largest_longitudinal_g_mV_m_per_N": 4.5, "largest_thickness_coupling_k2_percent": 0.0, "largest_shear_thickness_coupling_k2_percent": 0.1, "largest_clamped_film_e31f_C_per_m2": 0.12, "largest_harvesting_figure_GPa": 0.07, "e_C_per_m2": {"e14": -0.1, "e36": -0.08}, "d_pC_per_N": {"d14": -1.8, "d36": -1.3}, "elastic_constants_GPa": {"C11": 207, "C12": 64.8, "C13": 65.2, "C33": 201, "C44": 58.2, "C66": 62.0}}, "ground_state": {"method": "r²SCAN", "program": "dft", "energy_above_hull_meV_per_atom": 20, "magnetic_order": "none"}, "notes_on_the_results": {"notes": ["The longitudinal e is largest in size along (x, y, z) = (0.58, 0.58, 0.58), at −0.11 C/m². Of that, −0.06 comes from the electrons with the atoms held, and −0.05 from the atoms' shifts, to which the vibration at 170 cm⁻¹ (62% Zr, 17% Ni and 14% Bi, by kinetic energy) gives −0.04.", "A plate's most nearly longitudinal thickness vibration has a coupling k² of under 0.1%, however the plate is cut. A shear thickness vibration's k² is up to 0.1%, with the normal along the lattice's [110]. Its motion is along (x, y, z) = (0.00, 0.00, 1.00), with an e of 0.10 C/m² in size and a stiffness at zero field of 58.2 GPa. The static permittivity along that normal is 23.7.", "In a film that its substrate holds in the plane, the transverse coefficient e₃₁,f, which is the charge on its faces for a stretch in the plane, is up to 0.12 C/m² in size, with the film's normal along (x, y, z) = (0.40, 0.82, 0.42). With that normal, e₃₁,f is +0.12 C/m² for a stretch along (x, y, z) = (−0.68, −0.04, 0.73), against +0.02 for one across that. Of the +0.12, +0.08 comes from the electrons with the atoms held, and +0.04 from the atoms' shifts. The harvesting figure e₃₁,f²/ε is up to 0.07 GPa, with the normal along (x, y, z) = (0.40, 0.81, 0.42), where the film's relative permittivity is 23.5.", "In size, the largest longitudinal d is 0.9 pC/N, along (x, y, z) = (0.58, 0.58, 0.58). The largest voltage coefficient g of a plate with electrodes on its faces, which is d over the free crystal's permittivity, both along its normal, is 4.5 mV m/N, along (x, y, z) = (0.57, 0.57, 0.58). The largest shear coefficient of any cut is 1.8 pC/N in size, with the field along a, and the shear in the plane normal to the field. The crystal isn't polar, so an equal pressure on all sides gives no polarisation.", "The remaining notes are on the crystal's structure and ground state.", "The crystal lies 20 meV per atom above another structure of this formula, one from OQMD in space group I-42m too but with its atoms arranged differently.", "Without spin–orbit coupling, a narrow gap in r²SCAN of a compound of Sb, Te, Hg or Tl can be too wide as well as too narrow."]}, "run_times": {"this_property": ["r²SCAN DFPT Γ-point phonons, permittivity and Born charges with their ground state (11 atoms, 5×5×5 k-mesh, further k-points of its own for the field's response): 87 s on 16 vCPUs (Intel Xeon).", "r²SCAN single point with Berry-phase polarisation, 5 runs (11 atoms, 6×6×6 k-mesh): 34 to 72 s each on 4 vCPUs (Intel Xeon), summing to 4.4 min.", "Together these used 41 vCPU-minutes."]}}